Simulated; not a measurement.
{"formula": "V3CAs", "space_group": "Cmcm", "property": "shifts of the vibrations at Γ with pressure", "method": {"name": "harmonic modes at Γ, from force constants by perturbation theory in r²SCAN, in cells with 2% less and more volume, with the shape and atoms relaxed", "program": "The DFT code, with our own scripts for the modes and their slopes", "known_error": "In our only test on a metal, Sb, the slope was nearly twice the measured one, while in 14 insulators without moments, half of 62 measured slopes, all under 10 cm⁻¹ per GPa, were met within 0.4."}, "notes": ["A Grüneisen parameter is −d ln ν/d ln V, and a slope is that times the frequency over the bulk modulus, both at zero pressure and 0 K.", "In our tests, two codes' Grüneisen parameters differed by up to 0.15 for lines above 170 cm⁻¹, and mostly by up to 0.4 for those from 90 to 150, and none under 90 was compared. For a line near 90 cm⁻¹ that pressure softens fast, they were −5.9 and −4.4.", "In our tests on 20 non-magnetic metals in r²SCAN, 1.5 times the k-points along each axis changed the highest line's Grüneisen parameter by 3% or less in 18, and by 10 and 14% in the other two.", "The k-points can move a metal's low modes far: in our tests a denser mesh raised one by half in one metal, and made a large imaginary one real in another.", "Wavevectors q are in the reciprocal axes of the conventional cell."], "caution": "Some of these results are doubtful; see the notes after them.", "structure": {"cell": {"a": 3.13, "b": 10.026, "c": 7.634}, "sites": [["V", "4c", 0, 0.0453, 0.25], ["V", "8f", 0, 0.3732, 0.052], ["C", "4a", 0, 0, 0], ["As", "4c", 0, 0.7418, 0.25]], "relaxed_in": "r²SCAN", "starting_structure": "a measured one from the Crystallography Open Database"}, "values": {"highest_mode_slope_cm-1_per_GPa": 2.9, "highest_mode_gruneisen_parameter": 0.73, "least_gruneisen_parameter_of_modes_from_50_cm-1": 0.4, "modes": [{"frequency_cm-1": 105, "symmetry": "B1u", "allowed_in": "infrared", "gruneisen_parameter": 0.9, "slope_cm-1_per_GPa": 0.5, "kinetic_energy_and_motion": "V 85%"}, {"frequency_cm-1": 151, "symmetry": "Ag", "allowed_in": "Raman", "gruneisen_parameter": 0.4, "slope_cm-1_per_GPa": 0.3, "kinetic_energy_and_motion": "V 54%, As 46%"}, {"frequency_cm-1": 154, "symmetry": "B3g", "allowed_in": "Raman", "gruneisen_parameter": 1.2, "slope_cm-1_per_GPa": 0.9, "kinetic_energy_and_motion": "As 51%, V 49%"}, {"frequency_cm-1": 160, "symmetry": "B1g", "allowed_in": "Raman", "gruneisen_parameter": 1.3, "slope_cm-1_per_GPa": 1.1, "kinetic_energy_and_motion": "As 60%, V 40%"}, {"frequency_cm-1": 179, "symmetry": "B2u", "allowed_in": "infrared", "gruneisen_parameter": 0.55, "slope_cm-1_per_GPa": 0.5, "kinetic_energy_and_motion": "V 96%"}, {"frequency_cm-1": 183, "symmetry": "Au", "allowed_in": "neither Raman nor infrared", "gruneisen_parameter": 1.44, "slope_cm-1_per_GPa": 1.4, "kinetic_energy_and_motion": "V 89%"}, {"frequency_cm-1": 198, "symmetry": "B3u", "allowed_in": "infrared", "gruneisen_parameter": 2.0, "slope_cm-1_per_GPa": 2.0, "kinetic_energy_and_motion": "V 96%"}, {"frequency_cm-1": 199, "symmetry": "B3g", "allowed_in": "Raman", "gruneisen_parameter": 1.62, "slope_cm-1_per_GPa": 1.7, "kinetic_energy_and_motion": "V 79%, As 21%"}, {"frequency_cm-1": 201, "symmetry": "Ag", "allowed_in": "Raman", "gruneisen_parameter": 1.68, "slope_cm-1_per_GPa": 1.7, "kinetic_energy_and_motion": "V 73%, As 27%"}, {"frequency_cm-1": 208, "symmetry": "B1u", "allowed_in": "infrared", "gruneisen_parameter": 0.88, "slope_cm-1_per_GPa": 0.9, "kinetic_energy_and_motion": "V 71%, As 16%"}, {"frequency_cm-1": 210, "symmetry": "B2u", "allowed_in": "infrared", "gruneisen_parameter": 2.05, "slope_cm-1_per_GPa": 2.2, "kinetic_energy_and_motion": "V 89%"}, {"frequency_cm-1": 214, "symmetry": "B1g", "allowed_in": "Raman", "gruneisen_parameter": 1.6, "slope_cm-1_per_GPa": 1.8, "kinetic_energy_and_motion": "V 94%"}, {"frequency_cm-1": 227, "symmetry": "B2g", "allowed_in": "Raman", "gruneisen_parameter": 2.06, "slope_cm-1_per_GPa": 2.4, "kinetic_energy_and_motion": "V 100%"}, {"frequency_cm-1": 242, "symmetry": "B3u", "allowed_in": "infrared", "gruneisen_parameter": 2.38, "slope_cm-1_per_GPa": 3.0, "kinetic_energy_and_motion": "As 66%, V 31%"}, {"frequency_cm-1": 246, "symmetry": "B1g", "allowed_in": "Raman", "gruneisen_parameter": 2.81, "slope_cm-1_per_GPa": 3.6, "kinetic_energy_and_motion": "V 66%, As 34%"}, {"frequency_cm-1": 255, "symmetry": "B2u", "allowed_in": "infrared", "gruneisen_parameter": 2.19, "slope_cm-1_per_GPa": 2.9, "kinetic_energy_and_motion": "As 57%, V 42%"}, {"frequency_cm-1": 257, "symmetry": "Ag", "allowed_in": "Raman", "gruneisen_parameter": 2.11, "slope_cm-1_per_GPa": 2.8, "kinetic_energy_and_motion": "V 82%, As 18%"}, {"frequency_cm-1": 276, "symmetry": "B1u", "allowed_in": "infrared", "gruneisen_parameter": 2.28, "slope_cm-1_per_GPa": 3.2, "kinetic_energy_and_motion": "V 54%, As 46%"}, {"frequency_cm-1": 285, "symmetry": "B3g", "allowed_in": "Raman", "gruneisen_parameter": 1.85, "slope_cm-1_per_GPa": 2.7, "kinetic_energy_and_motion": "V 75%, As 25%"}, {"frequency_cm-1": 309, "symmetry": "Ag", "allowed_in": "Raman", "gruneisen_parameter": 2.08, "slope_cm-1_per_GPa": 3.3, "kinetic_energy_and_motion": "V 91%"}, {"frequency_cm-1": 373, "symmetry": "B3g", "allowed_in": "Raman", "gruneisen_parameter": 1.12, "slope_cm-1_per_GPa": 2.1, "kinetic_energy_and_motion": "V 98%"}, {"frequency_cm-1": 603, "symmetry": "B3u", "allowed_in": "infrared", "gruneisen_parameter": 0.9, "slope_cm-1_per_GPa": 2.8, "kinetic_energy_and_motion": "C 90%; stretches V–C"}, {"frequency_cm-1": 605, "symmetry": "B1u", "allowed_in": "infrared", "gruneisen_parameter": 1.26, "slope_cm-1_per_GPa": 3.9, "kinetic_energy_and_motion": "C 92%; stretches V–C"}, {"frequency_cm-1": 619, "symmetry": "B2u", "allowed_in": "infrared", "gruneisen_parameter": 1.26, "slope_cm-1_per_GPa": 4.0, "kinetic_energy_and_motion": "C 92%; stretches V–C"}, {"frequency_cm-1": 625, "symmetry": "Au", "allowed_in": "neither Raman nor infrared", "gruneisen_parameter": 0.86, "slope_cm-1_per_GPa": 2.8, "kinetic_energy_and_motion": "C 89%; stretches V–C"}, {"frequency_cm-1": 749, "symmetry": "B2u", "allowed_in": "infrared", "gruneisen_parameter": 0.56, "slope_cm-1_per_GPa": 2.1, "kinetic_energy_and_motion": "C 99%; stretches V–C"}, {"frequency_cm-1": 757, "symmetry": "B1u", "allowed_in": "infrared", "gruneisen_parameter": 0.73, "slope_cm-1_per_GPa": 2.9, "kinetic_energy_and_motion": "C 81%, V 19%; stretches V–C"}], "bulk_modulus_GPa": 194, "percent_change_of_axes_for_1_percent_of_volume": {"a": 0.28, "b": 0.58, "c": 0.14}}, "ground_state": {"method": "r²SCAN", "program": "dft", "energy_above_hull_meV_per_atom": 23, "magnetic_order": "none"}, "notes_on_the_results": {"notes": ["If it's really a metal, free electrons largely hide the infrared lines.", "Its harmonic spectrum, by frozen waves, has a mode of 61i cm⁻¹ at q = (1/2, 1/2, 0), so the crystal may distort at 0 K, and all of this is for the undistorted structure."]}, "run_times": {"this_property": ["r²SCAN relaxation in a fixed cell, 6 runs (10 atoms, 800 k-points): from 15 s (2 steps) to 32 s (5 steps) on 16 vCPUs (AMD EPYC), summing to 2.4 min.", "r²SCAN DFPT Γ-point phonons with their ground state, 3 runs (10 atoms, 800 k-points): 18 to 20 min each on 16 vCPUs (AMD EPYC), summing to 58 min.", "Together these used 16 vCPU-hours."]}}